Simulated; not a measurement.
{"formula": "Ca9In3O2", "space_group": "C2/m", "property": "relaxed structure and formation energy", "method": {"name": "r²SCAN", "program": "dft", "known_error": "On alloys and other crystals with few anions or none in our tests, it missed measured formation enthalpies by 0.05 eV per atom and volumes by 1.5% on average. Its competing phases and elements may have used any of our builds. Put on one zero, their energies agreed within 0.13 meV per atom in nine of ten, but about one magnetic run in fifty ended in another state."}, "notes": ["A learned potential took the relaxation's first steps, and DFT finished it. No distortion of lower symmetry was looked for, except any that an order of spins or orbitals brings, so the crystal may be unstable against one.", "The hull is built from a list of measured and predicted phases of these elements, in the same method. Most of those were relaxed by a learned potential and then loosely by DFT, which in a few left the potential's cell as it was.", "The states at the Fermi level are averaged over about 0.1 eV.", "A label such as Ca1 counts that element's sites, in the structure's order.", "The formation energy is relative to fcc Ca, tetragonal In and O₂ molecules.", "r²SCAN can give a metal moments that are too large, or that the real one lacks, and can choose the wrong order."], "caution": "Some of these results are doubtful; see the notes after them.", "values": {"formation_energy_eV_per_atom": -1.216, "energy_above_hull_meV_per_atom": 22, "cohesive_energy_eV_per_atom": 3.48, "band_gap_eV": 0.0, "states_at_fermi_level_per_eV_per_atom": 0.32, "unenhanced_sommerfeld_coefficient_mJ_per_K2_per_mol_of_atoms": 0.76, "density_g_per_cm3": 3.4, "volume_Å3_per_atom": 25.75, "magnetic_order": "ferrimagnetic", "kind_of_order_is_decided_in_this_method": false, "net_moment_μB_per_formula_unit": 0.49, "dimensions_of_bonding": 3, "is_polar": false, "nearest_neighbours_Å": {"Ca–O": 2.31, "Ca–In": 3.43}, "neighbours": {"Ca1": "2 O at 2.37 Å (180° apart), 8 Ca (4 at 3.37 and 4 at 3.46 Å) and 4 In (2 at 3.56 and 2 at 3.58 Å)", "Ca2": "2 O at 2.50 Å (180° apart), 6 Ca (2 at 3.38, 2 at 3.44 and 2 at 3.46 Å) and 4 In (2 at 3.46 and 2 at 3.49 Å)", "Ca3": "1 O at 2.31 Å, 8 Ca at 3.34 to 3.63 Å and 4 In (1 at 3.48, 2 at 3.56 and 1 at 3.65 Å)", "Ca4": "1 O at 2.39 Å, 4 Ca at 3.34 to 3.44 Å and 4 In at 3.43 to 3.48 Å", "In1 and In2": "12 Ca at 3.43 to 3.65 Å [cuboctahedron]", "O": "6 Ca at 2.31 to 2.50 Å [OCa₆ octahedron]"}, "lowest_mixture_of_other_formulas": [{"formula": "Ca8In3", "space_group": "P-1", "share_of_atoms": 0.524, "formation_energy_eV_per_atom": -0.423, "structure_is_from": "the Materials Project"}, {"formula": "Ca7In3O2", "space_group": "Cmmm", "share_of_atoms": 0.286, "formation_energy_eV_per_atom": -1.414, "structure_is_by_analogy": true}, {"formula": "CaO", "space_group": "Fm-3m", "share_of_atoms": 0.191, "formation_energy_eV_per_atom": -3.219, "structure_is_from": "the Materials Project"}], "energy_above_that_mixture_meV_per_atom": 22}, "structure": {"cell": {"a": 11.847, "b": 7.118, "c": 8.568, "beta": 93.55}, "sites": [["Ca", "2a", 0, 0, 0], ["Ca", "4e", 0.25, 0.25, 0], ["Ca", "4i", 0.3341, 0, 0.3219], ["Ca", "8j", 0.0915, 0.2379, 0.3236], ["In", "2b", 0, 0.5, 0], ["In", "4i", 0.1645, 0, 0.663], ["O", "4i", 0.1688, 0, 0.1646]], "relaxed_in": "r²SCAN", "before_relaxation": {"source": "a calculated one from the Alexandria database", "space_group": "P-3m1", "cell": {"a": 7.022, "c": 8.61}, "sites": [["Ca", "3e", 0.5, 0, 0], ["Ca", "6i", 0.1725, 0.8275, 0.3243], ["In", "1a", 0, 0, 0], ["In", "2d", "1/3", "2/3", 0.6625], ["O", "2d", "1/3", "2/3", 0.1644]]}}, "notes_on_the_results": {"notes": ["A rougher run with slight opposed spins ended close enough in energy to parallel spins that those may not be the lowest, so the kind of order isn't decided.", "The crystal's relaxation began in space group P-3m1 with 14 atoms in the primitive cell, and didn't keep that symmetry.", "Another structure of this formula, one from Alexandria in space group P-3m1, lies 3 meV per atom above the crystal, which counts as a tie, and has nearly the same volume."]}, "run_times": {"relaxation_and_ground_state": ["The learned potential PET-MAD, first guess at the structure, which DFT may not use (14 atoms): 13 s on 4 vCPUs (Intel Xeon).", "r²SCAN single point, 4 runs (14 atoms): from 11 s (100 k-points, light settings) to 2.0 min (100 k-points, spin-polarised, light settings) on 4 vCPUs, summing to 3.1 min.", "r²SCAN single point, 11 runs (spin-polarised): from 11 s (14 atoms, 144 k-points, light settings) to 83 s (56 atoms, 48 k-points, light settings) on 16 vCPUs (AMD EPYC), summing to 5.3 min.", "r²SCAN relaxation, 5 runs (spin-polarised): from 16 s (14 atoms, 135 k-points, 4 steps) to 5.5 min (56 atoms, 36 k-points, 5 steps) on 16 vCPUs (AMD EPYC), summing to 15 min.", "r²SCAN single point with band energies (56 atoms, 100 k-points, bands at 78 k-points, spin-polarised): 7.2 min on 16 vCPUs (AMD EPYC).", "Together these used 7.5 vCPU-hours."]}}